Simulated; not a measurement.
{"step": "Co(iPr-amd)* → Co* + iPr-amd*", "abbreviations": {"iPr-amd": "N,N'-diisopropylacetamidinate, C8H17N2"}, "face": "CoSi(100)", "about": "Part of a network of reactions for the thermal atomic layer deposition of CoSi on itself. The slab was cut from the crystal at rev-vdW-DF2's lattice (a = 4.419 Å), and is 7.5 Å thick, with its lowest 50% of atoms held and Co and Si outermost. In rev-vdW-DF2 it had the lowest surface energy, by only 1 to 3%, of 29 endings of 6 low-index faces that aren't polar, each in its smallest cell, at chemical potentials midway between those of the film's equilibria with its two neighbouring solids. In rev-vdW-DF2's tests of this slab with Cl, CO and an adatom, a finer k-mesh than the energies' moved an energy of adsorption by up to 0.008 eV (0.5%), a wider cell (where the site was the same) by 0.005 eV (0.3%), and more held layers by 0.01 eV (0.7%), where the percentages are of those energies' mean size. The clean slab has no moment in rev-vdW-DF2, but r²SCAN+rVV10 has a magnetic state that is 20 meV an atom lower, which isn't used.", "method": "Plane-wave PAW DFT in our DFT code. rev-vdW-DF2 made the structures and vibrations, from starts that learned potentials proposed, and r²SCAN+rVV10, optB88-vdW and RPBE are single points on those structures. optB88-vdW is close kin to rev-vdW-DF2, so their agreement shows little, and RPBE has no dispersion, so it binds large fragments too weakly. A star marks what is adsorbed. Each fragment is alone in its cell on a clean face, where a film that grows is crowded and rough. Energies are electronic, with no zero-point energy unless they say so. The slab is Co64Si64, with its lowest 64 atoms held, in a cell of 1.56 nm² by 25 Å, with a dipole correction. Its k-mesh is 2×2 shifted for structures and 2×2 shifted for energies, which are extrapolated from a Gaussian smearing of 0.2 eV. Each energy had a search for lower electronic states. rev-vdW-DF2's also tested for a magnet, and the other methods have spin only where it found one. Wavenumbers are with the slab held still, so by the reduced mass the stretch of a bond to one of its atoms is too low, by up to about half where that atom is much the lighter. Reactants and products are each at their lowest found, and apart, from runs that aren't among those timed here. Atoms count as bonded within 1.22 times the sum of their covalent radii plus 0.1 Å, and hollows of different stacking aren't told apart.", "search": "The learned potential PET-MAD began 32 scans, and refined the lowest, which it also tried at 24 other places. Another learned potential climbed from 32 copies of the lowest tops. DFT tried 2 of the lowest paths, and a lower one may exist. Moves between sites and conformers are taken to be faster than the step. One calculator jumped between all these structures, which is the likely cause of any warning on its trajectory's energy.", "known_errors": ["Against 15 barriers of small molecules on Ru, Rh, Ir and NiAl, derived from measurements (three are those of functionals that match molecular beams, one of them RPBE), the mean absolute error was 0.41 eV (46% of the mean size) in rev-vdW-DF2, 0.50 (55%) in r²SCAN+rVV10, 0.35 (39%) in optB88-vdW and 0.16 (18%) in RPBE. On average rev-vdW-DF2 put the 7 from the gas 0.56 eV (77%) too low, the 5 splittings on the surface 0.29 eV (31%) too low and the 3 recombinations 0.28 eV (22%) too high. In rev-vdW-DF2, 29 differences between them of over 0.2 eV (0.87 on average) were 58% off, and 86% had the right sign. So rev-vdW-DF2 missed our pass mark (0.2 eV and 25%, with differences under 50% off and 85% right in sign). RPBE met it. Trends between faces are barely tested. No measured case had a halogen, a precursor or a large ligand, or was on Mo or a silicide.", "In all 26 whole reactions that were checked against tabulated enthalpies (of metal halides, carbonyls and RuO₄), all four methods put the way from the gaseous precursor to the film too far uphill, by a mean 1.6 to 1.9 eV a molecule (47% to 57% of the mean size). Their spread doesn't show this error, and how it's shared among the steps is unknown.", "A random 162 steps were searched again on PET-MAD alone, about three times as hard and from another seed. In rev-vdW-DF2 its top was over 0.1 eV lower (about 14% of a typical barrier) in 24, and that much higher in 11. Only 10 of the lower ones were converged saddles that lead to the products, and those were at most 0.5 eV lower.", "As a test of the program alone, VASP made r²SCAN+rVV10 single points on the same structures for 1099 steps of smaller fragments without spin. Its barriers differed from our DFT code's by a mean 0.004 eV (0.6% of their mean size), and by at most 0.03."], "outcome": "The top is a saddle that was converged on DFT's forces, with a negative curvature along its mode. DFT relaxations from its two sides gave the structures before and after it. Those could stop at 0.05 eV/Å, so either may be a shelf and no true minimum. It's the highest point of a path of several stages, not all of which DFT followed.", "top_above_the_reactants_eV": {"optB88-vdW": 1.33, "RPBE": 1.19}, "reaction_energy_eV": {"rev-vdW-DF2": 0.37, "r²SCAN+rVV10": 0.56, "optB88-vdW": 0.31, "RPBE": 0.13, "range": "0.43 eV, 126% of their mean size (0.25 eV without RPBE)", "signs": "agree"}, "rates": {"about": "By transition-state theory, at kT/h over the highest in free energy of the top and the two sides, with no tunnelling, diffusion or count of equivalent paths. Where two fragments meet, a constant is per site, and is to be multiplied by both coverages. The adsorbate's atoms vibrate harmonically on a rigid slab, with imaginary modes and those under 50 cm⁻¹ raised to that, which understates the entropy of what is loosely bound.", "°C": [200, 300, 400], "forward": {"rev-vdW-DF2_zero_point_change_to_the_top_eV": -0.04, "rev-vdW-DF2_prefactor_over_the_top_at_300_°C_per_s": "1.4e+13", "log10_rate_constant_per_s": {"rev-vdW-DF2": [-1.2, 1.4, 3.2], "r²SCAN+rVV10": [-4.0, -1.0, 1.2], "optB88-vdW": [-0.6, 1.9, 3.6], "RPBE": [0.9, 3.1, 4.6], "range": [4.9, 4.1, 3.4], "range_without_RPBE": [3.4, 2.9, 2.4]}}, "backward": {"rev-vdW-DF2_zero_point_change_to_the_top_eV": -0.06, "rev-vdW-DF2_prefactor_over_the_top_at_300_°C_per_s": "2.8e+12", "log10_rate_constant_per_s": {"rev-vdW-DF2": [2.3, 4.1, 5.3], "r²SCAN+rVV10": [1.5, 3.4, 4.8], "optB88-vdW": [2.3, 4.1, 5.3], "RPBE": [1.9, 3.7, 5.1], "range": [0.8, 0.7, 0.5], "range_without_RPBE": [0.8, 0.7, 0.5]}}}, "in_rev-vdW-DF2": {"apart": {"Co(iPr-amd)*": "Co to 3 Co and 2 Si; N to 1 Co; N to 1 Si", "Co*": "Co to 3 Co and 2 Si", "iPr-amd*": "N to 1 Co; N to 1 Si"}, "along_the_path": {"before": {"eV_against_the_top_on_the_structures_mesh": -0.97, "parting_Co1–N18_Å": 2.11, "bonded": "Co to 3 Co and 2 Si; N to 1 Si; H to 1 Co; N to 1 Co"}, "top": {"eV_against_the_top_on_the_structures_mesh": 0.0, "parting_Co1–N18_Å": 2.79, "bonded": "Co to 2 Co and 2 Si; N to 1 Si; N to 1 Co"}, "after": {"eV_against_the_top_on_the_structures_mesh": -0.7, "parting_Co1–N18_Å": 4.33, "bonded": "Co to 3 Co and 2 Si; N to 1 Si; N to 1 Co"}}, "at_the_top": {"bonds_to_the_slab_Å": {"Co1–Co(s)": [2.22, 2.79], "Co1–Si(s)": [2.39, 2.52], "N7–Si(s)": [1.93], "N18–Co(s)": [2.03]}, "own_bonds_Å": {"C2–C6": 1.51, "Co1–N7": 2.22, "N7–C8": 1.49, "C8–C10": 1.53, "C8–C14": 1.53, "C6–N18": 1.33, "N18–C19": 1.49, "C19–C21": 1.53, "C19–C25": 1.52}, "bader_charge_e": -0.43, "bader_charges_e": {"Co1": 0.25, "C2": 0.02, "C6": 0.93, "N7": -1.33, "C8": 0.31, "C10": 0.01, "C14": 0.02, "N18": -1.07, "C19": 0.33, "C21": 0.01, "C25": 0.01}, "work_function_eV": {"clean": 4.79, "with_it": 3.59}, "d_band_centre_of_the_bonded_atoms_when_clean_eV": -1.2, "moment_of_the_cell_μB": 2.4, "largest_move_of_a_slab_atom_Å": 0.27, "wavenumbers_cm-1": "86i 58 61 78 87 108 116 124 134 149 164 175 183 200 204 227 229 237 283 296 323 385 414 428 460 490 503 568 675 760 804 865 895 897 907 928 930 992 1001 1030 1093 1109 1118 1124 1157 1162 1241 1276 1302 1345 1348 1353 1359 1365 1369 1370 1413 1416 1418 1425 1432 1433 1437 1443 1445 1461 1467 2560 2913 2915 2922 2934 2959 2966 2984 2988 2989 2999 3007 3009 3018 3020 3022 3123"}}, "notes": ["Whatever has over nine atoms other than H is in a wider cell than the rest. Each energy is taken against its own cell's clean slab."], "doubts": ["Some of these results are doubtful; see the notes after them."], "notes_on_the_results": {"doubts": ["Co(iPr-amd)* has a moment, but r²SCAN+rVV10 would make the whole slab a magnet. So that method ran without spin, and its energy includes rev-vdW-DF2's change with spin, of -0.00 eV.", "Co* has a moment, but r²SCAN+rVV10 would make the whole slab a magnet. So that method ran without spin, and its energy includes rev-vdW-DF2's change with spin, of -0.08 eV.", "The top has a moment, but r²SCAN+rVV10 would make the whole slab a magnet. So that method ran without spin, and its energy includes rev-vdW-DF2's change with spin, of -0.36 eV."]}, "run_times": ["a search for a fragment's poses with the learned potential PET-MAD (156 atoms): 2,468 s on 16 vCPUs (Intel Xeon).", "a search for a step's saddles with the learned potential PET-MAD (156 atoms): 4,392 s on 16 vCPUs (AMD EPYC).", "rev-vdW-DF2 search for a saddle and its ends in our DFT code, with the learned potential PET-MAD choosing the steps, 2 runs (156 atoms): 2,706 to 4,265 s each on 16 vCPUs (AMD EPYC).", "rev-vdW-DF2 relaxation of a slab in our DFT code (128 atoms): 64 s on 16 vCPUs (AMD EPYC).", "rev-vdW-DF2 single point on a slab in our DFT code, with a search for lower electronic states, 4 runs (128 to 156 atoms): 55 to 5,208 s each on 16 vCPUs (AMD EPYC, Intel Xeon).", "r²SCAN+rVV10 single point on a slab in our DFT code, with a search for lower electronic states, 2 runs (128 to 156 atoms): 196 to 317 s each on 16 vCPUs (AMD EPYC).", "optB88-vdW single point on a slab in our DFT code, with a search for lower electronic states, 2 runs (128 to 156 atoms): 63 to 754 s each on 16 vCPUs (AMD EPYC).", "RPBE single point on a slab in our DFT code, with a search for lower electronic states, 2 runs (128 to 156 atoms): 44 to 1,369 s each on 16 vCPUs (AMD EPYC, Intel Xeon).", "searches for saddles and their ends with a learned potential, and not DFT (156 atoms): 42 s on one shared H100.", "rev-vdW-DF2 force constants of an adsorbate by finite differences in our DFT code, 5 runs (156 atoms): 1,964 to 2,539 s each on 16 vCPUs (AMD EPYC)."]}